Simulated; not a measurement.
{"formula": "GaSbS3", "space_group": "P2_1/c", "property": "orbital make-up of the electronic states", "method": {"name": "r²SCAN+rVV10, with Löwdin's projections of the states", "program": "our DFT code", "known_error": "In our tests on 61 crystals, our DFT code and VASP agreed within 0.05 eV on a centre and 1 point on a share nine times in ten, but another choice of orbitals often changes a share by 10 to 60% of itself, and typically moves a centre by 0.1 eV, or by 0.3 for an early metal's d and 0.7 for a metal's p."}, "notes": ["Our DFT code projects the states on free atoms' orbitals, made orthogonal by Löwdin's method, and our own script averages over energy, so counts and shares are approximate.", "A shell's centre is the mean energy of the middle 80% of its filled states, over all its element's atoms, and its marks are the means around their 10% and 90% points. Its count includes its share of the bonds, so a formally empty shell has one too.", "Energies are from the valence-band top, and states are counted down to −17 eV. A shell may have gaps between its marks, so its centre is a mean and needn't be a level. Weight in a distant band can pull a mark far out, and the centre too.", "The shares of the highest filled and the lowest empty state are means over any states that are degenerate with them. Those within 0.3 eV can differ, since a flatter band nearby can outweigh that state.", "The rest of the states lies in shells that aren't named, such as most elements' outer s, or in no orbital, as between the atoms.", "These states are calculated without spin–orbit coupling, which would split Sb 5p.", "The remaining notes are on the crystal's structure and ground state.", "The gap in r²SCAN+rVV10 is typically 20 to 30% too narrow, by our tests."], "caution": "The crystal's structure or ground state is in some doubt; see the notes after the results.", "structure": {"cell": {"a": 8.547, "b": 6.133, "c": 10.462, "beta": 117.97}, "sites": [["Ga", "4e", 0.0899, 0.2412, 0.0622], ["Sb", "4e", 0.2882, 0.7271, 0.7732], ["S", "4e", 0.0252, 0.0754, 0.8446], ["S", "4e", 0.195, 0.5977, 0.0273], ["S", "4e", 0.367, 0.1452, 0.2378]], "relaxed_in": "r²SCAN+rVV10", "starting_structure": "a calculated one from the Alexandria database"}, "values": {"filled_shells": {"Ga 4s": {"electrons_per_atom": 1.0, "centre_eV": -7.25, "lower_mark_eV": -13.9, "upper_mark_eV": -3.9}, "Ga 4p": {"electrons_per_atom": 1.7, "centre_eV": null, "lower_mark_eV": null, "upper_mark_eV": -1.7}, "Sb 5s": {"electrons_per_atom": 1.8, "centre_eV": -7.88, "lower_mark_eV": -13.1, "upper_mark_eV": -1.5}, "Sb 5p": {"electrons_per_atom": 2.4, "centre_eV": null, "lower_mark_eV": null, "upper_mark_eV": -1.1}, "S 3p": {"electrons_per_atom": 4.6, "centre_eV": -2.39, "lower_mark_eV": -5.7, "upper_mark_eV": -0.5}}, "shares_within_0.3_eV_of_the_valence_band_top_percent": {"S 3p": 84, "Sb 5s": 6, "Sb 5p": 6, "Ga 4p": 1, "the rest": 2}, "shares_within_0.3_eV_of_the_conduction_band_bottom_percent": {"S 3p": 34, "Ga 4s": 24, "Sb 5p": 24, "Ga 4p": 6, "Sb 5s": 2, "the rest": 11}, "shares_of_the_highest_filled_state_percent": {"S 3p": 80, "Sb 5s": 11, "Sb 5p": 7, "Ga 4p": 1, "the rest": 2}, "shares_of_the_lowest_empty_state_percent": {"S 3p": 33, "Ga 4s": 27, "Sb 5p": 22, "Ga 4p": 5, "Sb 5s": 2, "the rest": 11}}, "ground_state": {"method": "r²SCAN+rVV10", "program": "our DFT code", "energy_above_hull_meV_per_atom": 79, "magnetic_order": "none"}, "notes_on_the_results": {"notes": ["Part of Ga 4p lies far down, among the s bands, which pull its lower mark down to −13.5 eV, and can pull its centre too, which comes out at −6.62 eV, so neither is given as a value.", "Part of Sb 5p lies far down, among the s bands, which pull its lower mark down to −11.1 eV, and can pull its centre too, which comes out at −3.70 eV, so neither is given as a value.", "The remaining notes are on the crystal's structure and ground state.", "Another structure of this formula, one built by analogy with a form of InSbS₃, in space group Pnma, lies 45 meV per atom below the crystal."]}, "run_times": {"this_property": ["Our DFT code, r²SCAN+rVV10 single point with density of states (20 atoms, 48 k-points, 378-point k-mesh for the density of states): 72 s on 16 vCPUs (AMD EPYC)."]}}